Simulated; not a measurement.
{"formula": "CaAu6Zn2", "space_group": "P6/mmm", "property": "electric field gradients and quadrupole couplings", "method": {"name": "r²SCAN", "program": "dft", "known_error": "These runs use's own PAW data, which differ from the ground state's."}, "notes": ["The gradients are for atoms at rest. Vzz is the tensor's principal value of largest size. A coupling is the size of eQVzz/h, for the isotope's tabulated quadrupole moment Q (Stone, IAEA, INDC(NDS)-0833, 2021).", "Spin–orbit coupling is left out, which can move the gradients at and beside Au. In our tests it moved some heavy elements' by next to nothing, and Bi's in Bi₂Se₃ by over half."], "caution": "Some of these results are doubtful; see the notes after them.", "values": {"sites": {"Ca": {"Vzz_1e21_V_per_m2": 1.6, "asymmetry": 0.0, "isotope": "43Ca", "quadrupole_coupling_size_MHz": 1.58, "highest_NQR_line_MHz": 0.339}, "Au": {"Vzz_1e21_V_per_m2": -22.8, "asymmetry": 0.25, "Vzz_axis": "at right angles to c", "isotope": "197Au", "quadrupole_coupling_size_MHz": 302, "highest_NQR_line_MHz": 152}, "Zn": {"Vzz_1e21_V_per_m2": -7.63, "asymmetry": 0.0, "isotope": "67Zn", "quadrupole_coupling_size_MHz": 22.5, "highest_NQR_line_MHz": 6.75}}}, "structure": {"cell": {"a": 5.568, "c": 7.07}, "sites": [["Ca", "1a", 0, 0, 0], ["Au", "6i", 0.5, 0, 0.2063], ["Zn", "2d", "1/3", "2/3", 0.5]], "relaxed_in": "r²SCAN", "starting_structure": "a calculated one from the Alexandria database"}, "ground_state": {"method": "r²SCAN", "program": "dft", "energy_above_hull_meV_per_atom": 100, "magnetic_order": "none"}, "notes_on_the_results": {"notes": ["By Löwdin's projections in the DFT code, Au's d orbitals hold 9.74 electrons, and dxy + dx²−y² − (dxz + dyz)/2 − dz² is +0.04, with z along the axis of Vzz. These counts move charge from anions to cations, so they compare only between sites with like neighbours, and to about 0.03 electron. A positive imbalance makes Vzz more positive, but uneven p orbitals, which aren't counted, often outweigh it.", "The gradient at Au is less sure than the known error says. Those of linear gold(I) were 11 to 38% too small, and those of square-planar gold(III) up to 1.9 mm/s off, most of all where the measured one is near zero.", "At Ca and Zn, a coarser mesh of k-points may change the gradient by up to a quarter, or by 0.04 × 10²¹ V/m² where it is small."]}, "run_times": {"this_property": ["r²SCAN single point with electric field gradients (9 atoms, 2,700 k-points): 88 s on 4 vCPUs (Intel Xeon).", "r²SCAN single point with electric field gradients on a coarser k-mesh as a check (9 atoms, 1,296 k-points): 51 s on 4 vCPUs (Intel Xeon).", "r²SCAN single point (9 atoms, 567 k-points): 43 s on 4 vCPUs (Intel Xeon).", "Together these used 12 vCPU-minutes."]}}